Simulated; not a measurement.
{"formula": "Ge2SeS", "space_group": "Pmc2_1", "property": "point defect", "of": {"defect": "As on Ge's site", "site": ["Ge", "2b", 0.5, 0.3558, 0.2485]}, "method": {"name": "r²SCAN+rVV10 supercell at one k-point, searched from several starting structures in PBEsol, corrected for its size, and set against HSE06's band edges", "program": "VASP 6.6.1, with our DFT code for the band edges and the permittivity, and pydefect 0.10.1 for the correction", "known_error": "Twenty donors' levels were 0.15 eV from measured ones on average, but the seven deeper than 0.1 eV were 0.4 off and the worst 1.4; formation energies were 0.5 eV off for Schottky and Frenkel pairs, nearly all in halides, and a like calculation of neutral oxygen vacancies was 0.8 eV off."}, "notes": ["Charges from +1 to −1 were calculated, in a supercell of 48 atoms whose images lie 9.7 Å apart. There, at one mean-value k-point, away from Γ, VASP relaxed eleven defect structures with PBEsol, and then, with r²SCAN+rVV10, the best at each charge that the defect held. A relaxation stops, often at its first step in the second functional, once it is predicted to gain under 4 meV more in the first or 8 meV in the second, and that gain is counted. One that runs out of steps may have up to 50 meV left. The size correction (after Kumagai and Oba) uses a static permittivity of 17 to 22 by axis. Of two sites it is on the one that is lowest at a charge of +1, by 0.06 eV in PBEsol. Its other charges were started only there, and on another site its levels may differ.", "Only the nearest neighbours are listed, so longer bonds may be left out.", "The remaining notes are on the crystal's structure and ground state.", "The gap in r²SCAN+rVV10 is typically 20 to 30% too narrow, by our tests."], "caution": "Some of these results are doubtful; see the notes after them.", "structure": {"cell": {"a": 3.703, "b": 4.499, "c": 10.748}, "sites": [["Ge", "2a", 0, 0.1086, 0], ["Ge", "2b", 0.5, 0.3558, 0.2485], ["Se", "2a", 0, 0.2617, 0.7685], ["S", "2b", 0.5, 0.2392, 0.4682]], "relaxed_in": "r²SCAN+rVV10", "starting_structure": "a calculated one from the Materials Project"}, "values": {"host_band_gap_eV": 1.55, "stable_charges": [1, -1], "further_charges_may_be_stable": true, "transition_levels": [{"charges": "+1/-1", "above_valence_band_eV": 0.96, "below_conduction_band_eV": 0.59}], "formation_energy_with_fermi_level_at_valence_band_top_eV": {"+1": 0.26, "0": 1.29, "-1": 2.18}, "formation_energy_with_fermi_level_in_mid_gap_eV": 1.04, "growth_for_these_energies": {"favours_the_defect": "most", "chemical_potentials_from_elements_at_0_K_eV": {"As": -0.16, "Ge": 0.0}, "in_equilibrium_with": ["the phases into which the crystal would decompose, in its place", "solid GeS₂ from the Materials Project", "solid GeSe from Alexandria", "solid GeAsS (structure by analogy)"]}, "capture_of_a_carrier": {"charge_before": -1, "captures": "hole", "zero_phonon_line_eV": 0.89, "relaxation_energy_eV": 0.78, "mean_phonon_energy_meV": 6, "huang_rhys_factor": 123.0, "classical_barrier_to_nonradiative_capture_eV": 0.0, "emission_peak_if_radiative_eV": null, "emission_width_at_300_K_eV": null}}, "ground_state": {"method": "r²SCAN+rVV10", "program": "our DFT code", "energy_above_hull_meV_per_atom": 31, "magnetic_order": "none"}, "notes_on_the_results": {"notes": ["Aligned by the mean electrostatic potential, HSE06's valence-band top lies 0.11 eV below r²SCAN+rVV10's, and its conduction-band bottom 0.21 eV above r²SCAN+rVV10's, whose gap is 1.24 eV with the supercell's settings. Unless it is said below, a deep level stays put while those edges move, so its depth changes by that edge's shift.", "The level (+1/−1) takes more than one electron at once, but there the charge 0 lies 0.07 eV higher, so near that a negative U isn't shown.", "At a charge of +1, it has 1 S at 2.29 Å and 2 Se at 2.43 Å, where Ge had 1 S at 2.42 Å and 2 Se at 2.54 Å, and lies 0.3 Å off the site. At a charge of −1, it has 1 S at 2.33 Å, 1 Se at 2.45 Å and 1 Ge at 2.62 Å, where Ge had 1 S at 2.42 Å and 2 Se at 2.54 Å (of which 2 Se are now 3.04 to 3.68 Å away), and lies 1.1 Å off the site.", "These energies put the crystal 31 meV per atom above its competing phases of other formulas, so it is taken as level with them, which narrows the chemical potentials' range or fixes them.", "At a charge of −1 the defect can capture a hole from the valence-band top, which frees 0.89 eV. The atoms then move, by 13.7 amu^½ Å in mass-weighted distance, and give 0.78 eV to phonons, so the emission peaks at 0.12 eV. Of that relaxation, 0.05 eV is the correction for the cell's size, mostly for the ions' polarisation beyond it. The motion and its forces are only those within the cell. By the forces that set off that motion, the phonons' mean energy is 6 meV, and so the Huang–Rhys factor is 123. That makes the band 0.16 eV wide at half its height in the cold, and 0.47 eV at 300 K. The two states' parabolas cross 0.00 eV up, which is the classical barrier to capture without light. Any error in HSE06's gap passes into these energies. This capture is at the level (0/−1), 0.89 eV above the valence-band top and 0.66 eV below the conduction-band bottom. That isn't among the levels above, since the state at a charge of 0 misses being stable by 0.07 eV where it comes nearest. In that state, with one unpaired electron and 47% of the atoms' spin on one As, it has 1 S at 2.27 Å and 2 Se at 2.44 to 2.87 Å, where Ge had 1 S at 2.42 Å and 2 Se at 2.54 Å, and lies 0.3 Å off the site. Stiff modes rule the phonons' mean energy, so the Huang–Rhys factor is a lower bound. By these energies so much of what the capture frees goes to phonons that it would hardly give light, so its peak and width are only for information. In our tests in GaN, this method's emission peaks were 0.15 to 0.9 eV too low."]}, "run_times": {"this_property": ["Our DFT code, r²SCAN single point, 2 runs (8 atoms): 10 s (60 k-points) and 10 s (210 k-points) on 4 vCPUs (Intel Xeon 6975P-C).", "Our DFT code, r²SCAN single point with band energies, 5 runs (8 atoms): from 6 s (60 k-points, bands at 10 k-points) to 17 s (60 k-points, bands at 84 k-points) on 4 vCPUs, summing to 50 s.", "Our DFT code, HSE06 single point with band energies (8 atoms, 96 k-points, bands at 4 k-points): 69 s on 16 vCPUs (AMD EPYC).", "Our DFT code, r²SCAN DFPT Γ-point phonons, permittivity and Born charges with their ground state (8 atoms, 120 k-points, 360-point k-mesh for the density and further k-points of its own for the field's response): 1.8 min on 16 vCPUs (AMD EPYC).", "pydefect, finite-size charge corrections, 20 runs: 2 to 4 s each on 4 vCPUs, summing to 44 s.", "Its runs, timed or not, include those on the perfect crystal, and any on an element, but not those behind its hull of competing phases."]}}